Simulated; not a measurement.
{"formula": "La4AuGeO", "space_group": "Cmcm", "property": "Bader charges", "method": {"name": "r²SCAN, with Bader's analysis of the density", "program": "our DFT code", "known_error": "In our tests on over 100 crystals, our DFT code's and VASP's mean charges of an element differed by 0.01 e in the median, and by about 0.3 e at most, in perchlorates, where our DFT code's match a calculation with all the electrons."}, "notes": ["A Bader charge is not an oxidation state: in a salt it's usually smaller, and in an alloy it also counts how the atoms share the space.", "Our own script averages the atoms' charges, and gives any maximum of the density on a bond between two like atoms of a non-metal or metalloid to those atoms.", "Electrons between the atoms, as in an electride, count as an atom's unless the density has a maximum there.", "The values leave out spin–orbit coupling."], "values": {"mean_charges_e": {"La": 1.39, "Au": -2.12, "Ge": -2.01, "O": -1.45}, "mean_basin_volumes_Å3": {"La": 24.7, "Au": 39.6, "Ge": 38.5, "O": 13.0}}, "structure": {"cell": {"a": 6.902, "b": 15.969, "c": 6.895}, "sites": [["La", "4c", 0, 0.0652, 0.25], ["La", "4c", 0, 0.4294, 0.25], ["La", "8d", 0.25, 0.25, 0], ["Au", "4c", 0, 0.8821, 0.25], ["Ge", "4c", 0, 0.6171, 0.25], ["O", "4c", 0, 0.2488, 0.25]], "relaxed_in": "r²SCAN", "starting_structure": "a calculated one from the Alexandria database"}, "ground_state": {"method": "r²SCAN", "program": "our DFT code", "energy_above_hull_meV_per_atom": 68, "magnetic_order": "none"}, "run_times": {"this_property": ["Our DFT code, r²SCAN single point with Bader charges (14 atoms, 256 k-points): 34 s on 16 vCPUs (Intel Xeon)."]}}